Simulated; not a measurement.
{"formula": "CuPtO4", "space_group": "P2_1/c", "property": "magnetocrystalline anisotropy and orbital moments", "method": {"name": "r²SCAN with spin–orbit coupling, by second variation with a local stand-in for r²SCAN's exchange–correlation kernel in the spins' response", "program": "dft", "known_error": "On 20 ferromagnetic metals in our tests, given their measured structures and orders, it had the measured easy direction for 15 and the anisotropy constant within a factor of two for 10, but another order can reverse its sign."}, "notes": ["These values belong to the calculated collinear order, which may well not be the real one, and another order would have others.", "The finest k-mesh has 2,800 points, with 78 empty bands and a smearing of 0.1 eV.", "An element's sites are numbered as they come in the structure.", "The remaining notes are on the crystal's structure and ground state.", "The magnetic orders were compared without spin–orbit coupling, which is strong on Pt, and can change which is lowest.", "r²SCAN+U can choose the wrong magnetic order, or give one to a crystal that really has none."], "caution": "The crystal's structure or ground state is in some doubt; see the notes after the results.", "values": {"anisotropy_constant_MJ_per_m3": null}, "structure": {"cell": {"a": 5.552, "b": 4.368, "c": 5.539, "beta": 113.09}, "sites": [["Cu", "2a", 0, 0, 0], ["Pt", "2d", 0.5, 0, 0.5], ["O", "4e", 0.1745, 0.224, 0.3343], ["O", "4e", 0.3265, 0.7429, 0.6748]], "relaxed_in": "r²SCAN+U (U = 3 eV on Cu)", "starting_structure": "a calculated one from the Alexandria database"}, "ground_state": {"method": "r²SCAN+U", "program": "dft", "energy_above_hull_meV_per_atom": 112, "magnetic_order": "ferromagnetic"}, "notes_on_the_results": {"notes": ["None of the figures below is given as a value, since it is an oxide or a halide that comes out as a metal, which is often false and then spoils the anisotropy.", "Spin–orbit coupling is added to the collinear state by second variation. In r²SCAN the spin moments within atomic spheres are Cu 0.93, Pt 0.31, O1 0.48, O2 0.25 μB. This calculation leaves out the U, so its moments and gap differ from the ground state's. The net spin moment gives μ₀M = 0.54 T. The magnetic atoms are taken to be those of Cu.", "The easiest direction comes out as [0.56 0 1]. Spins along b cost 14.06 meV per magnetic atom more, and along [1 0 −0.22], the hardest, 15.79. The barrier between the first two is K = 36.46 MJ/m³, to within about 0.41 from the k-points and their smearing.", "Orbital moments within atomic spheres, in second variation, with the spins along [0.56 0 1] and then along b, and positive where parallel to the atom's spin: Cu 0.055 and 0.064; Pt 0.058 and 0.026; O1 0.015 and 0.009; O2 0.014 and 0.006 μB.", "The remaining notes are on the crystal's structure and ground state.", "The crystal comes out as a metal with its U, which suits insulators: a U favours moments, and an order of charges or orbitals that would open a gap can be missed."]}, "run_times": {"this_property": ["r²SCAN single point with force-theorem magnetic anisotropy, 2 runs (12 atoms, 350 k-points, spin-polarised): 68 s and 3.5 min (2,800-point k-mesh for the non-self-consistent bands) on 16 vCPUs (Intel Xeon).", "pymatgen, Ewald sums of magnetic dipoles: 1 s on 4 vCPUs (AMD EPYC).", "Together these used 75 vCPU-minutes."]}}